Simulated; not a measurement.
{"material": "perovskite BaTiO₃ with 6 Sr for Ba and 6 Zr for Ti in 8 formula units, with its cations in a quasi-random order, stress-free", "wanted": "its permittivity, soft modes and gap, as a capacitor's dielectric", "series": ["perovskite BaTiO₃ with n times 1 Sr for Ba and 1 Zr for Ti, with its cations in a quasi-random order, stress-free: the share changes", "perovskite BaTiO₃ with 6 M for Ba and 6 Zr for Ti in 8 formula units, with its cations in a quasi-random order, stress-free: M changes", "perovskite BaTiO₃ with 6 Sr for Ba and 6 M for Ti in 8 formula units, with its cations in a quasi-random order, stress-free: M changes", "perovskite BaTiO₃ with 6 Sr for Ba in 8 formula units, made neutral, with its cations in a quasi-random order, stress-free: what makes it neutral changes", "perovskite ATiO₃ with 6 Sr for A and 6 Zr for Ti in 8 formula units, with its cations in a quasi-random order, stress-free: A changes"], "method": "Plane-wave PAW DFT in VASP 6.6.1 (a patched build, r10 and r13), at 0 K and without spin, in a neutral periodic cell, Ba₂Sr₆Ti₂Zr₆O₂₄. It has a cutoff of 600 eV, mostly the GW potentials, a correction for Pulay stress, and 8 k-points, moved a quarter of a step off Γ. Its cations' order is the one in that cell whose pair correlations are nearest to a random alloy's. The learned potential PET-MAD searched for distortions from 34 shaken starts, and PBEsol relaxed its lowest 2 minima and went on from the lowest. As the cell repeats, its remaining Ba and Ti atoms form endless rows of sites under 4 Å apart. Each functional relaxed the atoms and the lattice itself, and went on downhill wherever a vibration at Γ was unstable, alone or with a strain, whose stiffness was taken from the learned potential. So only distortions with this cell's period were tried. Force constants are by central differences: along all 117 directions in PBEsol, and along the soft and polar ones (19 in r²SCAN+rVV10 and 19 in the LDA) in the others, with PBEsol's between the rest. Optical permittivities and Born charges are by perturbation theory, which VASP doesn't have for meta-GGAs. So each permittivity that is labelled r²SCAN+rVV10 has that functional's structure and forces, but PBEsol's optical part and Born charges on that structure. For fields of 1 MV/cm, the atoms are relaxed at fixed strain under the field's forces on their zero-field Born charges, with the symmetry that the field leaves. Gaps are on a finer mesh through Γ. A hybrid's is for the r²SCAN+rVV10 structure, as PBEsol's gap there plus the hybrid's change from it on a coarse mesh. The dielectric-dependent hybrid is PBE0 with its share of exact exchange set to 1 over PBEsol's mean optical permittivity there. In the LDA the force constants and the relaxations in a field have a real-space grid twice as fine as the structure's, since the force on Zr is sensitive to it.", "definitions": "Permittivities are relative and at fixed strain, for one domain with classical ions at 0 K, and have no part from moving walls, hopping defects or carriers. a, b and c are the conventional axes of the ideal perovskite structure, as this cell deforms them. Where it shears them, values along a, b and c are along the three perpendicular directions that lie nearest to them. A mean is a third of the trace. A numerical range is for every force constant being 0.1 eV/Å² stiffer or softer, and a permittivity is given as over a value where a direction that carries a dipole is too flat to resolve. The permittivity between two fields is the change in electric displacement over the change in field, each applied to the relaxed cell. An axis's soft mode is the lowest transverse vibration that gives at least a tenth of the ions' permittivity along it, or else the one that gives most. Where several give about a tenth, a slight change in the forces can change which that is. A negative frequency is an imaginary one. A polar distortion is one that allows a polarisation which the ions on their ideal sites wouldn't, and may be only a dopant's off-centring. Shifts are from the nearest ideal sites, less the anions' mean shift. Their polarisation has no part from the electrons, and includes that of the atoms that move around a dopant or vacancy, which isn't ferroelectricity. Space groups hold within 0.012 Å, and coordinations are Hoppe's effective ones. A cell's framework is the bonds of the cations on Ti's sites, up to 1.3 times each one's mean length. The cell counts as its phase while it keeps most of the ideal framework's bonds, gains few others, and keeps roughly its shape, so it may be tilted, distorted, or rebuilt around a dopant.", "known_errors": ["Against measurements, where the first method is judged by marks that were set beforehand. In these checks alone, a cell with any polar distortion counts as having a 1/ε of 0, since none of the measured crystals is ferroelectric.", "1/ε of zirconates, hafnates, scandates and like perovskites at room temperature, in r²SCAN+rVV10, PBEsol and the LDA: 22 values are off by a mean 10%, 13% and 11%, or with signs −2.5%, −8% and −2.3% (mark 20%). That passes.", "1/ε between undoped oxides or their axes, in r²SCAN+rVV10, PBEsol and the LDA: 20 changes are off by 23%, 24% and 26% of their mean size (mark 50%); the sign is right in 20, 20 and 20 of 20 (mark 80%). That passes. Scored again afterwards, with each polar cell's own permittivity: 20 changes are off by 24%, 26% and 26% of their mean size; the sign is right in 20, 19 and 20 of 20.", "1/ε with doping or alloying, in rutile, perovskites and MgO, where Al in rutile has only a sign, in r²SCAN+rVV10, PBEsol and the LDA: 7 changes are off by 132%, 122% and 136% of their mean size (mark 50%); the sign is right in 8, 5 and 7 of 10 (mark 80%). That misses. Scored again afterwards, with each polar cell's own permittivity: 7 changes are off by 62%, 72% and 63% of their mean size; the sign is right in 8, 6 and 7 of 10.", "The permittivity in a field has no check against measurements for such oxides.", "Undoped oxides' soft modes at room temperature, in r²SCAN+rVV10, PBEsol and the LDA: 11 values are off by a mean 17%, 27% and 15%, or with signs −14%, −27% and −9% (mark 15%). That misses.", "Undoped oxides' lattice constants at room temperature, in r²SCAN+rVV10, PBEsol and the LDA: 12 values are off by a mean 0.2%, 0.3% and 1.2%, or with signs −0.2%, −0.3% and −1.2% (mark 0.5%). That passes.", "Undoped oxides' optical permittivity, which for the first method is PBEsol's on its structure, in r²SCAN+rVV10, PBEsol and the LDA: 7 values are off by a mean 15%, 16% and 15%, or with signs 15%, 16% and 15% (mark 10%). That misses.", "Undoped oxides' gaps, mostly optical ones, in HSE06, the dielectric-dependent hybrid, r²SCAN+rVV10, PBEsol and the LDA: 18 values are off by a mean 8%, 6%, 29%, 42% and 40%, or with signs −2.6%, 3.0%, −29%, −42% and −40% (mark 10%); 11 changes are off by 38%, 20%, 38%, 48% and 43% of their mean size (mark 50%); the sign is right in 10, 11, 10, 9 and 10 of 11 (mark 80%). That passes.", "A ferroelectric cell's permittivity is that of one frozen domain. So a dopant or strain that makes it more polar can lower it here, and yet raise it at room temperature, by bringing the Curie point nearer. No such permittivity has a check against measurements.", "A finer k-mesh moved a soft mode's force constant by up to 0.1 eV/Å² in rutile, anatase and SrTiO₃, which is about 3% of a permittivity of 100, and 30% of one of 1,000. Equivalent axes can differ by as much. Four cases were repeated whole on finer meshes, which moved their gaps by under 1%.", "In the first 63 repeats in Quantum ESPRESSO, with other potentials, PBEsol's 1/ε differed by a median 3%. Soft crystals differed more: KTaO₃'s permittivity was about 330 here and 2,500 there, and BaO's 109 and 75.", "A doped cell is one arrangement, and not an average over them. So the arrangement, and the cell's shape, can decide the sign of a change, and of a trend with the share.", "The learned potential slightly favours polar forms. Of the first 135 cells that were searched again from another seed, two ended lower, by 1 and 4 meV per formula unit. "], "doubts": ["Some of these results are doubtful; see the notes after them."], "static_permittivity_along_a_b_c": {"r²SCAN+rVV10": [56.9, 40.7, 56.9], "PBEsol": [61.8, 46.1, 61.8], "LDA": [53.8, 41.9, 53.8]}, "principal_static_permittivities": {"r²SCAN+rVV10": [38.6, 50.7, 65.2], "PBEsol": [43.6, 54.6, 71.4], "LDA": [39.1, 47.0, 63.4]}, "optical_permittivity_along_a_b_c": {"PBEsol on the r²SCAN+rVV10 structure": [5.02, 4.88, 5.02], "PBEsol": [5.02, 4.89, 5.02], "LDA": [5.03, 4.92, 5.03]}, "along c (the most polarisable axis in PBEsol)": {"static_permittivity's_numerical_range": {"r²SCAN+rVV10": [54.1, 60.8], "PBEsol": [58.4, 66.4], "LDA": [51.0, 57.6]}, "permittivity_between_fields_of_±1_MV_per_cm": {"r²SCAN+rVV10": 56.4, "PBEsol": 62.2, "LDA": 54.2}, "polarisation_gained_in_each_field_uC_per_cm2": {"r²SCAN+rVV10": [4.67, 5.14], "PBEsol": [4.99, 5.84], "LDA": [4.41, 5.0]}, "energy_stored_in_each_field_J_per_cm3": {"r²SCAN+rVV10": [2.28, 2.6], "PBEsol": [2.44, 3.0], "LDA": [2.16, 2.54]}}, "soft_mode_along_a_b_c_per_cm": {"r²SCAN+rVV10": [87, 72, 87], "PBEsol": [79, 73, 79], "LDA": [80, 65, 80]}, "its_share_of_the_ions'_permittivity": {"r²SCAN+rVV10": [0.11, 0.13, 0.11], "PBEsol": [0.14, 0.11, 0.14], "LDA": [0.14, 0.1, 0.14]}, "the_cell's_lowest_and_highest_optical_vibration_per_cm": {"PBEsol": [44, 793]}, "gap_eV": {"r²SCAN+rVV10": 3.36, "PBEsol": 2.95, "LDA": 2.93, "HSE06": 4.49, "dielectric-dependent hybrid": 4.79}, "dielectric-dependent_hybrid's_share_of_exact_exchange": 0.201, "space_group": {"r²SCAN+rVV10": "Cc, with a polar distortion", "PBEsol": "Cc, with a polar distortion", "LDA": "Cc, with a polar distortion"}, "a_b_c_A": {"r²SCAN+rVV10": [4.074, 4.089, 4.074], "PBEsol": [4.061, 4.083, 4.061], "LDA": [4.027, 4.042, 4.027]}, "angles_deg": {"r²SCAN+rVV10": [90.1, 90.0, 89.9], "PBEsol": [90.0, 90.0, 90.0], "LDA": [90.1, 89.9, 89.9]}, "volume_per_formula_unit_A3": {"r²SCAN+rVV10": 67.86, "PBEsol": 67.33, "LDA": 65.57}, "mean_polar_shift_of_Ti_along_a_b_c_A": {"r²SCAN+rVV10": [-0.045, 0.155, 0.045], "PBEsol": [-0.052, 0.163, 0.052], "LDA": [-0.048, 0.152, 0.048]}, "mean_angle_at_the_anions_that_join_octahedra_deg": {"r²SCAN+rVV10": 162.9, "PBEsol": 162.0, "LDA": 161.3}, "what_explains_them_in_r²SCAN+rVV10": {"by_element": {"Ba": {"mean_bond_A": 2.858, "shortest_bond_A": 2.646, "coordination": 10.4, "largest_shift_A": 0.07, "mean_PBEsol_born_charge_along_a_b_c_e": [2.68, 2.72, 2.68]}, "Sr": {"mean_bond_A": 2.734, "shortest_bond_A": 2.521, "coordination": 9.2, "largest_shift_A": 0.17, "mean_PBEsol_born_charge_along_a_b_c_e": [2.56, 2.53, 2.56]}, "Zr": {"mean_bond_A": 2.089, "shortest_bond_A": 2.055, "coordination": 6.0, "largest_shift_A": 0.05, "mean_PBEsol_born_charge_along_a_b_c_e": [6.14, 5.99, 6.14]}, "Ti": {"mean_bond_A": 1.949, "shortest_bond_A": 1.833, "coordination": 5.3, "largest_shift_A": 0.17, "mean_PBEsol_born_charge_along_a_b_c_e": [6.15, 5.41, 6.15]}, "O": {"largest_shift_A": 0.51, "mean_PBEsol_born_charge_along_a_b_c_e": [-2.91, -2.81, -2.91]}}, "framework's_bonds": {"ideal": 48, "lost": 0, "new": 0}, "valence_edge": {"over_the_mean_potential_at_the_oxygen_cores_eV": 121.72, "elements'_shares": {"O": 0.97}}, "conduction_edge": {"over_the_mean_potential_at_the_oxygen_cores_eV": 125.08, "elements'_shares": {"Ti": 0.7, "Zr": 0.18, "O": 0.09}}}, "changes": {"from": "perovskite BaTiO₃, stress-free", "1000 over the mean static permittivity": {"r²SCAN+rVV10": -1.1, "PBEsol": -0.2, "LDA": 8.9, "methods_agree_on_the_sign": "no"}, "the permittivity between fields of ±1 MV/cm along the most polarisable axis": {"r²SCAN+rVV10": 3.0, "PBEsol": -4.2, "LDA": -204.8, "methods_agree_on_the_sign": "no"}, "the gap, in eV": {"r²SCAN+rVV10": 0.61, "PBEsol": 0.63, "LDA": 0.8, "HSE06": 0.62, "dielectric-dependent hybrid": 0.91, "methods_agree_on_the_sign": "yes"}}, "r²SCAN+rVV10_structure": {"cell_A": [[8.147, 0.006, 0.003], [0.006, 8.179, -0.006], [0.003, -0.006, 8.147]], "fractional_positions": {"Ba": "0.9952 0.9967 0.0053; 0.9947 0.4967 0.0048", "Sr": "0.9889 0.0052 0.4915; 0.9842 0.5053 0.4898; 0.5102 0.0053 0.0158; 0.5041 0.0141 0.4976; 0.5085 0.5052 0.0111; 0.5024 0.5141 0.4959", "Zr": "0.2504 0.2504 0.2535; 0.2518 0.2518 0.7471; 0.2508 0.7509 0.2530; 0.2529 0.7518 0.7482; 0.7470 0.2509 0.7492; 0.7465 0.7504 0.7496", "Ti": "0.7461 0.2657 0.2554; 0.7446 0.7657 0.2539", "O": "0.2750 0.2916 0.0010; 0.9917 0.2467 0.2384; 0.2587 0.9991 0.2085; 0.2354 0.1940 0.4988; 0.9988 0.2099 0.7614; 0.2968 0.0001 0.7919; 0.2386 0.7099 0.0012; 0.9917 0.7489 0.2730; 0.2510 0.4992 0.2991; 0.2844 0.7938 0.4993; 0.9990 0.7916 0.7250; 0.2081 0.5001 0.7032; 0.7270 0.2489 0.0083; 0.5096 0.2458 0.2720; 0.7447 0.9898 0.2531; 0.7701 0.2408 0.4899; 0.5007 0.2938 0.7156; 0.7009 0.9992 0.7490; 0.7616 0.7467 0.0083; 0.5101 0.7408 0.2299; 0.7469 0.4898 0.2553; 0.7280 0.7458 0.4904; 0.5012 0.6940 0.7646; 0.7915 0.4991 0.7413"}}, "notes_on_the_results": {"doubts": ["In r²SCAN+rVV10, PBEsol and the LDA the cell is polar, so its permittivity may be a frozen ferroelectric's, and far from that at room temperature."]}, "run_times": ["a search with the learned potential PET-MAD, 3 runs (20 to 40 atoms): 70 to 282 s each on 16 vCPUs (AMD EPYC).", "PBEsol relaxation in VASP, 3 runs (40 atoms): 129 to 445 s each on 32 vCPUs (AMD EPYC, Intel Xeon).", "PBEsol forces on displaced atoms in VASP, 7 runs (40 atoms): 1,083 to 3,092 s each on 32 vCPUs (AMD EPYC, Intel Xeon).", "r²SCAN+rVV10 relaxation in VASP, 2 runs (40 atoms): 975 to 1,879 s each on 32 vCPUs (AMD EPYC).", "PBEsol permittivity and Born charges by perturbation theory in VASP, 2 runs (40 atoms): 3,164 to 3,296 s each on 32 vCPUs (AMD EPYC).", "r²SCAN+rVV10 forces on displaced atoms in VASP, 5 runs (40 atoms): 967 to 1,680 s each on 32 vCPUs (AMD EPYC, Intel Xeon).", "LDA relaxation in VASP (40 atoms): 569 s on 32 vCPUs (AMD EPYC).", "LDA forces on displaced atoms in VASP, 4 runs (40 atoms): 1,038 to 1,279 s each on 32 vCPUs (AMD EPYC, Intel Xeon).", "r²SCAN+rVV10 relaxation under constant forces in VASP, 2 runs (40 atoms): 1,596 to 1,850 s each on 32 vCPUs (AMD EPYC, Intel Xeon).", "r²SCAN+rVV10 levels on a fine mesh in VASP (40 atoms): 1,333 s on 32 vCPUs (AMD EPYC).", "PBEsol relaxation under constant forces in VASP, 2 runs (40 atoms): 443 to 480 s each on 32 vCPUs (AMD EPYC).", "PBEsol levels on a fine mesh in VASP, 2 runs (40 atoms): 461 to 816 s each on 32 vCPUs (AMD EPYC, Intel Xeon).", "LDA permittivity and Born charges by perturbation theory in VASP (40 atoms): 1,603 s on 32 vCPUs (AMD EPYC).", "LDA relaxation under constant forces in VASP, 2 runs (40 atoms): 635 to 675 s each on 32 vCPUs (AMD EPYC, Intel Xeon).", "LDA levels on a fine mesh in VASP (40 atoms): 895 s on 32 vCPUs (Intel Xeon).", "HSE06 single point in VASP, 3 runs (20 to 40 atoms): 410 to 1,145 s each on 32 vCPUs (AMD EPYC).", "dielectric-dependent hybrid single point in VASP (40 atoms): 854 s on 32 vCPUs (AMD EPYC).", "PBEsol relaxation in VASP, 6 runs (20 atoms): 110 to 265 s each on 16 vCPUs (AMD EPYC, Intel Xeon).", "PBEsol forces on displaced atoms in VASP, 4 runs (20 atoms): 511 to 845 s each on 16 vCPUs (AMD EPYC, Intel Xeon).", "r²SCAN+rVV10 relaxation in VASP, 2 runs (20 atoms): 628 to 877 s each on 16 vCPUs (AMD EPYC).", "PBEsol permittivity and Born charges by perturbation theory in VASP, 2 runs (20 atoms): 721 to 1,120 s each on 16 vCPUs (AMD EPYC, Intel Xeon).", "r²SCAN+rVV10 forces on displaced atoms in VASP, 4 runs (20 atoms): 716 to 859 s each on 16 vCPUs (AMD EPYC, Intel Xeon).", "LDA relaxation in VASP, 2 runs (20 atoms): 174 to 265 s each on 16 vCPUs (AMD EPYC, Intel Xeon).", "LDA forces on displaced atoms in VASP, 3 runs (20 atoms): 176 to 689 s each on 16 vCPUs (AMD EPYC).", "PBEsol levels on a fine mesh in VASP, 2 runs (20 atoms): 223 to 291 s each on 16 vCPUs (AMD EPYC)."]}